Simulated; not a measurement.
{"formula": "Pb5(PO4)3F", "space_group": "P6_3/m", "property": "band gap", "method": {"name": "HSE06, without phonons or spin–orbit coupling, but for the values that name the coupling", "program": "dft", "known_error": "In our tests on ten halides of Tl or Pb, HSE06 without spin–orbit coupling missed the measured gap by 0.3 eV on average, either way."}, "notes": ["HSE06's band edges were sought on its k-mesh, at points where the ground state's bands lie at or near their edges, and where its own levels pointed to a narrower gap. So a place that symmetry doesn't fix is usually taken from those bands, and is only rough.", "The change that spin–orbit coupling makes to the gap is from HSE06 made self-consistent with it.", "HSE06's band edges weren't searched for again with the coupling, so its gap with that may really be narrower.", "In our tests on five halides of Tl or Pb, HSE06's gap with the coupling was 0.4 to 1.0 eV narrower than the measured one.", "Coordinates of k are in the reciprocal axes of the conventional cell."], "caution": "The crystal's structure or ground state is in some doubt; see the notes after the results.", "values": {"band_gap_eV": 5.05, "gap_type": "indirect", "valence_top_at": "A", "conduction_bottom_at": "near k = (0.3, 0, 0)", "least_direct_gap_eV": 5.23, "least_direct_gap_at": "near k = (0.24, 0, 0)", "band_gap_with_spin_orbit_eV": 4.57, "least_direct_gap_with_spin_orbit_eV": 4.73}, "structure": {"cell": {"a": 9.896, "c": 7.41}, "sites": [["Pb", "4f", "1/3", "2/3", 0.0033], ["Pb", "6h", 0.2491, 0.0008, 0.25], ["P", "6h", 0.403, 0.3706, 0.25], ["O", "6h", 0.1444, 0.6603, 0.25], ["O", "6h", 0.5362, 0.121, 0.25], ["O", "12i", 0.0858, 0.3486, 0.5822], ["F", "2a", 0, 0, 0.25]], "relaxed_in": "r²SCAN", "starting_structure": "a calculated one from the Materials Project"}, "ground_state": {"method": "r²SCAN", "program": "dft", "energy_above_hull_meV_per_atom": 0, "band_gap_eV": 4.25, "band_gap_with_spin_orbit_eV": 3.75, "magnetic_order": "none"}, "notes_on_the_results": {"notes": ["The remaining notes are on the crystal's structure and ground state.", "The ground state's band edges weren't searched for again with spin–orbit coupling, so its gap with that may be too wide."]}, "run_times": {"this_property": ["HSE06 single point with band energies, 2 runs (42 atoms, 12 k-points): 44 s (bands at 3 k-points) and 48 s (bands at 6 k-points) on 16 vCPUs (AMD EPYC).", "HSE06+SOC single point with band energies (42 atoms, 12 k-points, bands at 3 k-points): 3.1 min on 32 vCPUs (AMD EPYC).", "Together these used 2.1 vCPU-hours."]}}